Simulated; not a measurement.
{"formula": "Cs2RhOCl5", "space_group": "Cmcm", "property": "electric field gradients and quadrupole couplings", "method": {"name": "r²SCAN+rVV10", "program": "dft", "known_error": "In our tests on 74 crystals, none a known magnet or with a U, 83 quadrupole couplings lay typically 10% from the measured ones, but small ones can be far off, and in four salts with nearly degenerate d orbitals Fe's Mössbauer splittings were mostly 1.6 to 3 times too large."}, "notes": ["The gradients are for atoms at rest. Vzz is the tensor's principal value of largest size. A coupling is the size of eQVzz/h, for the isotope's tabulated quadrupole moment Q (Stone, IAEA, INDC(NDS)-0833, 2021). A site's number counts its element's sites in the structure's order.", "The gradients are those of the magnetic state, whose order, uneven filling of the orbitals or slight distortion can give a site a gradient or an asymmetry that the structure's symmetry forbids. Where it makes a site's atoms differ, the largest is given. An NQR line leaves out the hyperfine field of that order, which would split it.", "The remaining notes are on the crystal's structure and ground state.", "Without a U, the gap in r²SCAN+rVV10 of a compound with moments on an open d shell can be several times too narrow.", "r²SCAN+rVV10 can choose the wrong magnetic order, or give one to a crystal that really has none."], "caution": "Some of these results are doubtful; see the notes after them.", "values": {"sites": {"Cs1": {"Vzz_1e21_V_per_m2": -2.63, "asymmetry": 0.87, "isotope": "133Cs", "quadrupole_coupling_size_MHz": 0.218, "highest_NQR_line_MHz": 0.043}, "Cs2": {"Vzz_1e21_V_per_m2": 1.6, "asymmetry": 0.93, "isotope": "133Cs", "quadrupole_coupling_size_MHz": 0.133, "highest_NQR_line_MHz": 0.026}, "Rh": {"Vzz_1e21_V_per_m2": 2.88, "asymmetry": 0.63}, "O": {"Vzz_1e21_V_per_m2": 0.52, "asymmetry": 0.14, "isotope": "17O", "quadrupole_coupling_size_MHz": 0.323, "highest_NQR_line_MHz": 0.096}, "Cl1": {"Vzz_1e21_V_per_m2": 14.6, "asymmetry": 0.06, "Vzz_axis": "along b (towards a neighbouring Rh)", "isotope": "35Cl", "quadrupole_coupling_size_MHz": 28.8, "highest_NQR_line_MHz": 14.4}, "Cl2": {"Vzz_1e21_V_per_m2": 23.7, "asymmetry": 0.04, "Vzz_axis": "towards a neighbouring Rh", "isotope": "35Cl", "quadrupole_coupling_size_MHz": 46.7, "highest_NQR_line_MHz": 23.4}}}, "structure": {"cell": {"a": 7.13, "b": 16.374, "c": 8.41}, "sites": [["Cs", "4c", 0, 0.0315, 0.25], ["Cs", "4c", 0, 0.7292, 0.25], ["Rh", "4c", 0, 0.3896, 0.25], ["O", "4c", 0, 0.497, 0.25], ["Cl", "4c", 0, 0.2431, 0.25], ["Cl", "16h", 0.2337, 0.3838, 0.0526]], "relaxed_in": "r²SCAN+rVV10", "starting_structure": "a calculated one from the Materials Project"}, "ground_state": {"method": "r²SCAN+rVV10", "program": "dft", "energy_above_hull_meV_per_atom": 65, "magnetic_order": "antiferromagnetic"}, "notes_on_the_results": {"notes": ["By Löwdin's projections, Cl1's p orbital along the axis of Vzz holds 1.66 electrons, and the two across it 1.88 each on average; Cl2's p orbital along the axis of Vzz holds 1.54 electrons, and the two across it 1.90 each on average. These counts move charge from anions to cations, so they compare only between sites with like neighbours, and to about 0.03 electron. In our tests such counts followed large changes of a gradient, but not always those of about 10%.", "Where the asymmetry is near 1, Vzz's sign and axis say little.", "The remaining notes are on the crystal's structure and ground state.", "The ground state leaves out spin–orbit coupling, which is strong on Rh, and can change or remove the moments, and with them the order and any gap."]}, "run_times": {"this_property": ["r²SCAN+rVV10 single point with electric field gradients (36 atoms, 72 k-points, spin-polarised): 1.9 min on 16 vCPUs (AMD EPYC).", "r²SCAN+rVV10 single point (36 atoms, 72 k-points, spin-polarised): 3.2 min on 16 vCPUs (AMD EPYC).", "Together these used 82 vCPU-minutes."]}}